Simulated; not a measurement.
{"formula": "ScPt3", "space_group": "Pm-3m", "property": "surface energy and work function", "of": {"face": "(1 1 1)", "termination": "ScPt3, with ScPt3 at 2.30 Å beneath it as cut"}, "method": {"name": "r²SCAN on a slab", "program": "dft", "known_error": "In our r²SCAN tests, work functions were 0.2 eV too low on average and up to 0.7 (37 faces of 16 crystals), and five elements' mean surface energies within 21% of measurement; compounds' are untested."}, "notes": ["The surface stress is rough: in our test on one face of a metal, it went from 0.8 to 1.9 N/m with the mesh and the thickness.", "The cut breaks 21.9 Pt–Pt (2.81 Å) and 21.9 Sc–Pt (2.81 Å) bonds per nm², for the two new faces together.", "The slab is bare and stoichiometric. A learned potential (PET-OMat) chose its cut and starting positions, from which r²SCAN relaxed it. A reconstruction may have been missed, and no other thickness was tried.", "The values leave out spin–orbit coupling."], "structure": {"cell": {"a": 3.978}, "sites": [["Sc", "1a", 0, 0, 0], ["Pt", "3c", 0, 0.5, 0.5]], "relaxed_in": "r²SCAN", "starting_structure": "a measured one from the Crystallography Open Database", "slab": {"atoms": 28, "thickness_A": 16.1, "surface_cell": {"a": 5.63, "b": 5.63, "gamma": 60.0}}}, "values": {"surface_energy_J_per_m2": 1.97, "work_function_eV": 4.85, "tensile_surface_stress_averaged_over_directions_N_per_m": 2.5, "outer_atoms_move_out_from_slab_middle_A": {"Sc": 0.01, "Pt": -0.03}}, "ground_state": {"method": "r²SCAN", "program": "dft", "energy_above_hull_meV_per_atom": 0, "magnetic_order": "none"}, "run_times": {"this_property": ["The learned potential PET-OMat, first guess at the structure, which DFT may not use (4 atoms): 8 s on 4 vCPUs (Intel Xeon).", "The learned potential PET-OMat, screening and relaxations of candidate slabs, 3 runs (at most 112 atoms): from 23 s (1 face) to 93 s (8 faces) on 16 vCPUs (AMD EPYC), summing to 2.7 min.", "r²SCAN relaxation in a fixed cell, 5 runs (cell with vacuum): from 19 s (28 atoms, 49 k-points, 4 steps) to 62 s (32 atoms, 49 k-points, 5 steps) on 16 vCPUs (AMD EPYC), summing to 3.4 min.", "r²SCAN single point, 4 runs (cell with vacuum): from 20 s (28 atoms, 100 k-points) to 2.1 min (48 atoms, 70 k-points) on 16 vCPUs (AMD EPYC), summing to 4.1 min.", "r²SCAN single point, 6 runs: from 14 s (4 atoms, 3,332 k-points) to 45 s (8 atoms, 1,680 k-points) on 4 vCPUs (AMD EPYC), summing to 3.0 min.", "Together these used 2.9 vCPU-hours.", "These runs were for 5 cuts of its faces together."]}}